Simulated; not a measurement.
{"formula": "UAl3", "space_group": "Pm-3m", "property": "relaxed structure and ground state", "method": {"name": "RPBE", "program": "dft", "in_general": "The crystal is relaxed with density functional theory in a plane-wave PAW code, using RPBE, a GGA functional, with spin. DFT starts from a learned potential's guess (PET-MAD or PET-OMat) where that lies near the starting structure, and from the starting structure too where the guess goes far. A few collinear magnetic orders are tried wherever a moment survives, and the relaxation keeps the starting symmetry unless such an order lowers it. All this is at 0 K, for perfectly ordered crystals, without zero-point energy, spin–orbit coupling, a Hubbard U or long-range dispersion forces.", "caveats": ["The moments on uranium are the spins alone, without the orbital moment, which opposes the spin and is usually as large or larger. The real moments on uranium, and their order, may be quite different, and in many such metals they vanish.", "Spin–orbit coupling, which is left out, splits the 5f bands of uranium, and DFT can miss strong correlation in them, so the real states at the Fermi level may be quite different."]}, "notes": ["The moments on uranium are the spins alone, without the orbital moment, which opposes the spin and is usually as large or larger. The real moments on uranium, and their order, may be quite different, and in many such metals they vanish.", "Uranium has no stable isotope, so this crystal is radioactive."], "caution": "Some of these results are doubtful; see the notes after them.", "values": {"volume_Å3_per_atom": 19.92, "density_g_per_cm3": 6.65, "formation_energy_eV_per_atom": -0.179, "band_gap_eV": 0.0, "magnetic_order": "antiferromagnetic", "net_spin_moment_μB_per_formula_unit": 0.0, "largest_atomic_spin_moment_μB": 2.12}, "structure": {"cell": {"a": 4.303}, "sites": [["U", "1a", 0, 0, 0], ["Al", "3c", 0, 0.5, 0.5]], "relaxed_in": "RPBE", "starting_structure": "a calculated one from the Materials Project", "before_relaxation": {"space_group": "Pm-3m", "cell": {"a": 4.28}, "sites": [["U", "1a", 0, 0, 0], ["Al", "3c", 0, 0.5, 0.5]]}}, "notes_on_the_results": {"notes": ["Relaxed UAl₃: space group Pm-3m, 4 atoms in the primitive cell, 19.92 Å³ per atom, 6.65 g/cm³", "Neighbours: U has 12 Al at 3.04 Å [cuboctahedron]. Al has 4 U at 3.04 Å and 8 Al at 3.04 Å [cuboctahedron].", "Formation energy: −0.179 eV per atom, from α-U (space group Cmcm) and fcc Al (space group Fm-3m).", "Magnetism: antiferromagnetic, with no net moment. Spins are opposed in all of the U–U pairs at 4.30 Å and in none at 6.09 Å. The spins form alternating (111) layers, 2.5 Å apart. The moments within atomic spheres, whose radii are about 0.4 of each atom's shortest bond and so grow with it, are U ±2.12 μB.", "This is the lowest state found from five collinear starts. On the structure relaxed from parallel spins, rougher runs with fewer k-points give the states these energies in meV per U, by the share of U–U pairs that are opposed: this order (all at 4.29 Å), −102; 2/3 at 4.29 Å, −33; 1/3 at 4.29 Å, −5.1; parallel, 0. With each relaxed and with the full k-points, this state lies 103 meV per U below parallel spins. The list leaves out the state without moments, which lies at +170.", "The fillings of the 5f orbitals in these states weren't compared, so some of the difference between them may not be a coupling of the spins. A test from parallel spins can end in the filling that they have here, and so can't rule that out.", "Band gap (RPBE): none, so it is a metal. The density of states at the Fermi level, averaged over about 0.1 eV, is 1.25 per eV per atom. Spin–orbit coupling, which is left out, splits the 5f bands of uranium, and DFT can miss strong correlation in them, so the real states at the Fermi level may be quite different."]}, "run_times": {"this_calculation": ["RPBE single point, 8 runs: from 2 s (4 atoms, 500 k-points, light settings) to 28 s (8 atoms, 8×8×8 k-mesh, spin-polarised) on 4 vCPUs, summing to 86 s.", "RPBE relaxation (4 atoms, 500 k-points, spin-polarised, 5 steps): 17 s on 4 vCPUs (Intel Xeon).", "RPBE relaxation, 2 runs (spin-polarised, 4 steps): 11 s (8 atoms, 8×8×8 k-mesh) and 12 s (4 atoms, 2,916 k-points) on 16 vCPUs (Intel Xeon).", "RPBE single point with band energies (8 atoms, 8×8×8 k-mesh, bands at 68 k-points, spin-polarised): 22 s on 4 vCPUs (Intel Xeon).", "Together these used 14 vCPU-minutes."]}}